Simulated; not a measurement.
{"formula": "BaAgZnGe2", "space_group": "I-4m2", "property": "relaxed structure and formation energy", "method": {"name": "r²SCAN", "program": "dft", "known_error": "On alloys and other crystals with few anions or none in our tests, it missed measured formation enthalpies by 0.05 eV per atom and volumes by 1.5% on average. Its competing phases and elements may have used one too. Put on one zero, their energies agreed within 0.13 meV per atom in nine of ten, but about one magnetic run in fifty ended in another state."}, "notes": ["A learned potential took the relaxation's first steps, and DFT finished it. No distortion of lower symmetry was looked for, except any that an order of spins or orbitals brings, so the crystal may be unstable against one.", "The hull is built from a list of measured and predicted phases of these elements, in the same method. Most of those were relaxed by a learned potential and then loosely by DFT, which in a few left the potential's cell as it was.", "In our tests the cohesive energies of 22 transition metals missed by 0.4 eV per atom on average, and a compound carries its elements' errors in proportion.", "The states at the Fermi level are averaged over about 0.1 eV.", "The formation energy is relative to bcc Ba, fcc Ag, hcp Zn and diamond Ge.", "Our list of phases has no other structure of this formula, so none was compared."], "values": {"formation_energy_eV_per_atom": -0.403, "energy_above_hull_meV_per_atom": 10, "cohesive_energy_eV_per_atom": 3.23, "band_gap_eV": 0.0, "states_at_fermi_level_per_eV_per_atom": 0.29, "unenhanced_sommerfeld_coefficient_mJ_per_K2_per_mol_of_atoms": 0.68, "density_g_per_cm3": 6.78, "volume_Å3_per_atom": 22.34, "magnetic_order": "none", "dimensions_of_bonding": 3, "is_polar": false, "nearest_neighbours_Å": {"Ge–Ge": 2.57, "Ag–Ge": 2.68, "Zn–Ge": 2.68, "Ba–Ge": 3.46}, "neighbours": {"Ba": "8 Ge at 3.46 Å, 4 Ag at 3.53 Å and 4 Zn at 3.53 Å [2 more Ge at 4.12 Å]", "Ag": "4 Ge at 2.68 Å, 4 Zn at 3.22 Å and 4 Ba at 3.53 Å", "Zn": "4 Ge at 2.68 Å, 4 Ag at 3.22 Å and 4 Ba at 3.53 Å", "Ge": "1 Ge at 2.57 Å, 2 Ag at 2.68 Å, 2 Zn at 2.68 Å and 4 Ba at 3.46 Å [1 more Ba at 4.12 Å]"}, "lowest_mixture_of_other_formulas": [{"formula": "BaZn2Ge2", "space_group": "I4/mmm", "share_of_atoms": 0.5, "formation_energy_eV_per_atom": -0.446, "structure_is_from": "the Materials Project"}, {"formula": "BaGe2", "space_group": "Pnma", "share_of_atoms": 0.3, "formation_energy_eV_per_atom": -0.631, "structure_is_from": "the Materials Project"}, {"formula": "Ag", "share_of_atoms": 0.2}], "energy_above_that_mixture_meV_per_atom": 10}, "structure": {"cell": {"a": 4.547, "c": 10.805}, "sites": [["Ba", "2a", 0, 0, 0], ["Ag", "2c", 0, 0.5, 0.25], ["Zn", "2d", 0, 0.5, 0.75], ["Ge", "4e", 0, 0, 0.381]], "relaxed_in": "r²SCAN", "before_relaxation": {"source": "a calculated one from the Open Quantum Materials Database", "space_group": "I-4m2", "cell": {"a": 4.551, "c": 11.073}, "sites": [["Ba", "2a", 0, 0, 0], ["Ag", "2c", 0, 0.5, 0.25], ["Zn", "2d", 0, 0.5, 0.75], ["Ge", "4e", 0, 0, 0.3812]]}}, "notes_on_the_results": {"notes": ["No lower state came from starting with parallel spins."]}, "run_times": {"relaxation_and_ground_state": ["The learned potential PET-MAD, first guess at the structure, which DFT may not use (5 atoms): 13 s on 4 vCPUs (Intel Xeon).", "r²SCAN single point, 5 runs (5 atoms): from 6 s (75 k-points, spin-polarised) to 11 s (864 k-points) on 4 vCPUs (AMD EPYC), summing to 42 s.", "r²SCAN relaxation (5 atoms, 400 k-points, 5 steps): 14 s on 4 vCPUs (AMD EPYC).", "r²SCAN single point with band energies (5 atoms, 400 k-points, bands at 184 k-points): 21 s on 4 vCPUs (AMD EPYC).", "Together these used 6.0 vCPU-minutes."]}}